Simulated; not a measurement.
{"formula": "Ba4Rh", "space_group": "Cmce", "property": "Bader charges", "method": {"name": "r²SCAN+rVV10, with Bader's analysis of the density", "program": "our DFT code", "known_error": "In our tests on over 100 crystals, our DFT code's and VASP's mean charges of an element differed by 0.01 e in the median, and by about 0.3 e at most, in perchlorates, where our DFT code's match a calculation with all the electrons."}, "notes": ["Sites are numbered by element in the order of the structure's list, and are given only where an element's atoms differ by 0.05 e or more.", "A Bader charge is not an oxidation state: in a salt it's usually smaller, and in an alloy it also counts how the atoms share the space.", "Our own script averages the atoms' charges, and gives any maximum of the density on a bond between two like atoms of a non-metal or metalloid to those atoms.", "Electrons between the atoms, as in an electride, count as an atom's unless the density has a maximum there.", "The remaining notes are on the crystal's structure and ground state.", "r²SCAN+rVV10 can give a metal moments that are too large, or that the real one lacks, and can choose the wrong order."], "caution": "The crystal's structure or ground state is in some doubt; see the notes after the results.", "values": {"mean_charges_e": {"Ba": 0.5, "Rh": -2.0}, "charges_of_unlike_sites_e": {"Ba1": 0.68, "Ba2": 0.32}, "mean_basin_volumes_Å3": {"Ba": 52.4, "Rh": 45.0}}, "structure": {"cell": {"a": 8.806, "b": 15.556, "c": 7.432}, "sites": [["Ba", "8e", 0.25, 0.0754, 0.25], ["Ba", "8f", 0, 0.1626, 0.7939], ["Rh", "4a", 0, 0, 0]], "relaxed_in": "r²SCAN+rVV10", "starting_structure": "a calculated one from the Open Quantum Materials Database"}, "ground_state": {"method": "r²SCAN+rVV10", "program": "our DFT code", "energy_above_hull_meV_per_atom": 8, "magnetic_order": "ferromagnetic", "kind_of_order_is_decided_in_this_method": false}, "notes_on_the_results": {"notes": ["The remaining notes are on the crystal's structure and ground state.", "The crystal lies 8 meV per atom above another structure of this formula, one built by analogy with a form of RhSn₄, in space group P3_121.", "The magnetic order is undecided, since no order with opposed spins was tried."]}, "run_times": {"this_property": ["Our DFT code, r²SCAN+rVV10 single point with Bader charges (10 atoms, 200 k-points, spin-polarised): 2.0 min on 16 vCPUs (Intel Xeon)."]}}